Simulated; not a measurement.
{"formula": "Sr5SbP2", "space_group": "I4/mcm", "property": "band gap and magnetic moments under pressure", "method": {"name": "r²SCAN+rVV10, from cells of slightly less and more volume with the shape and atoms relaxed, at 0 K", "program": "dft", "known_error": "In our tests of r²SCAN on nine mostly stiff crystals without moments, the gap's dE/d ln V was on average 1.0 eV from the measured one and its dE/dP 7 meV per GPa, though a soft crystal's error per GPa can be many times that, and those tests say nothing of a magnet's slopes."}, "notes": ["The slopes leave out spin–orbit coupling, which can change them.", "The remaining notes are on the crystal's structure and ground state.", "r²SCAN+rVV10 can choose the wrong magnetic order, or give one to a crystal that really has none."], "caution": "Some of these results are doubtful; see the notes after them.", "values": {"gap_slope_with_pressure_meV_per_GPa": 45.9, "gap_slope_with_log_volume_eV": -1.72, "least_direct_gap_slope_with_log_volume_eV": 0.41, "log_moment_slope_with_log_volume": 0.0, "hydrostatic_bulk_modulus_GPa": 37.5}, "structure": {"cell": {"a": 8.409, "c": 14.448}, "sites": [["Sr", "4c", 0, 0, 0], ["Sr", "16l", 0.1516, 0.6516, 0.1326], ["Sb", "4a", 0, 0, 0.25], ["P", "8h", 0.3428, 0.8428, 0]], "relaxed_in": "r²SCAN+rVV10", "starting_structure": "a guess, made by putting other elements into another crystal's structure, and relaxing or resizing it with learned potentials"}, "ground_state": {"method": "r²SCAN+rVV10", "program": "dft", "energy_above_hull_meV_per_atom": 0, "band_gap_eV": 0.35, "band_gap_with_spin_orbit_eV": 0.35, "magnetic_order": "ferromagnetic", "kind_of_order_is_decided_in_this_method": false}, "notes_on_the_results": {"notes": ["With 1% less and more volume (steps of 0.01 in ln V), and the shape and atoms relaxed, in the same magnetic order, the pressure changes by +0.38 and −0.37 GPa, which is a bulk modulus of 37.5 GPa. Each 1% of volume changes a by 0.30% and c by 0.41%.", "The r²SCAN+rVV10 gap changes by +16 meV when squeezed and by −18 meV when stretched, so dE/d ln V is −1.72 eV and dE/dP is 45.9 meV per GPa.", "The least direct gap changes by −4 meV when squeezed and by +4 meV when stretched, so its dE/d ln V is 0.41 eV and its dE/dP is −11.0 meV per GPa.", "The integral of the spin density's size, which is 0.13 μB per atom, changes by 0.00% when squeezed and by 0.00% when stretched, so d ln m/d ln V is 0.00. The net moment doesn't change.", "A slope of under 1 eV in the volume is within the method's error, so even its sign is unsure.", "The remaining notes are on the crystal's structure and ground state.", "The magnetic order is undecided, since a rougher run with opposed spins, which are slight within the atomic spheres, ended near or below parallel spins and wasn't followed up.", "In r²SCAN+rVV10, a gap as narrow as this crystal's is often half the real one, or less."]}, "run_times": {"this_property": ["r²SCAN+rVV10 relaxation in a fixed cell, 5 runs (16 atoms, 75 k-points, spin-polarised): from 12 s (1 step) to 26 s (4 steps) on 16 vCPUs (AMD EPYC), summing to 90 s.", "r²SCAN+rVV10 single point with band energies, 3 runs (16 atoms, 75 k-points, spin-polarised): from 13 s (bands at 22 k-points) to 16 s (bands at 21 k-points) on 16 vCPUs (AMD EPYC), summing to 44 s.", "Together these used 36 vCPU-minutes."]}}